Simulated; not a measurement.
{"formula": "Sr2PdRhO6", "space_group": "C2/m", "property": "refractive index and optical absorption", "method": {"name": "r²SCAN by independent particles, moved to HSE06's gap, without excitons, local fields, phonons or spin–orbit coupling", "program": "dft", "known_error": "We have no test on magnets, and in our tests on 54 other crystals with direct gaps over 1.2 eV, it missed the refractive index measured below the gap by 3% on average."}, "notes": ["The onsets share the error of HSE06's gap. In our one test on a magnet of a 4d or 5d metal HSE06's gap was about 2 eV wider than the measured one, and in 44 magnetic insulators of 3d metals it missed by 0.7 eV on average.", "The remaining notes are on the crystal's structure and ground state.", "r²SCAN can choose the wrong magnetic order, or give one to a crystal that really has none."], "caution": "Some of these results are doubtful; see the notes after them.", "values": {"refractive_index_at_long_wavelengths": 3.95, "electronic_permittivity": 15.6, "refractive_index_at_589_nm": 4.17, "refractive_index_at_589_nm_by_polarisation": {"at 25° from c": 3.94, "at 25° from b": 4.2, "nearly perpendicular to the bc plane": 4.46}, "birefringence_at_long_wavelengths": 0.523, "birefringence_at_589_nm": 0.521, "abbe_number": null, "onset_of_direct_absorption_at_1_per_μm_eV": 1.34, "onset_above_band_gap_eV": 0.32, "onset_of_direct_absorption_at_10_per_μm_eV": 1.46, "direct_absorption_at_589_nm_per_μm": 59, "efficiency_of_an_ideal_solar_cell_0.5_μm_thick_by_direct_absorption_percent": 23.4}, "structure": {"cell": {"a": 9.678, "b": 5.467, "c": 5.669, "beta": 124.97}, "sites": [["Sr", "4i", 0.2497, 0, 0.7454], ["Pd", "2a", 0, 0, 0], ["Rh", "2d", 0, 0.5, 0.5], ["O", "4i", 0.2509, 0, 0.1692], ["O", "8j", 0.0485, 0.2502, 0.306]], "relaxed_in": "r²SCAN", "starting_structure": "a calculated one from the Alexandria database"}, "ground_state": {"method": "r²SCAN", "program": "dft", "energy_above_hull_meV_per_atom": 39, "magnetic_order": "antiferromagnetic"}, "notes_on_the_results": {"notes": ["Every transition is moved up by 0.93 eV, which makes the least direct gap 1.29 eV, as in HSE06. The band gap in HSE06 is 1.02 eV, and without phonons nothing is absorbed between the two.", "The transition across r²SCAN's least direct gap is forbidden or nearly so: its Kane energy 2|p|²/m is under 0.01 eV. No transition at that point up to 3.0 eV higher has a mean Kane energy of 1 eV.", "The polarisations' onsets lie close together: their spread, from where one reaches 1 per μm to where all do, is 0.02 eV.", "Up to 8 eV, the mean ε₂, smoothed by 0.1 eV, has peaks of 26 at 2.0 eV and 5.8 at 5.2 eV.", "Light of 589 nm lies above the direct gap, so the index there is the real part of a complex one, which we haven't tested and which can change fast with the wavelength. The mean index doesn't rise from 656 nm to 486, where it is 4.99 and 3.10, so it has no Abbe number.", "Sunlight (AM1.5G) offers 47.0 mA/cm² above the band gap of 1.02 eV, of which a film 500 nm thick on a mirror, with no reflection at its front, absorbs 35.0 by direct transitions. With only the radiative loss of a perfect absorber with that gap, a film's efficiency would be 23.4%. That is as uncertain as the absorption near the edge.", "The shift exceeds the gap that it corrects, so the strength of the absorption near the edge is uncertain. Where that absorption is strong, the index is uncertain too, even at long wavelengths. In a magnet one shift for all transitions is crude, and those within an ion's own shell, which colour many such crystals, are missing.", "HSE06 can hold up moments and open a false gap in a compound of a 4d or 5d metal that is really a metal, as many ruthenates and molybdates are.", "The remaining notes are on the crystal's structure and ground state.", "Without a U, the gap in r²SCAN of a compound with moments on an open d shell can be several times too narrow.", "The ground state leaves out spin–orbit coupling, which is strong on Rh, and can change or remove the moments, and with them the order and any gap."]}, "run_times": {"this_property": ["HSE06 single point with band energies (20 atoms, 32 k-points, bands at 7 k-points, spin-polarised): 88 s on 16 vCPUs (AMD EPYC).", "r²SCAN single point with independent-particle optics (20 atoms, 400 k-points, 187 bands, k·p interpolation between the k-points, spin-polarised): 3.8 min on 16 vCPUs (AMD EPYC).", "r²SCAN single point with independent-particle optics (20 atoms, 400 k-points, 1 k-point for the optics, 64 empty bands, spin-polarised): 3.5 min on 16 vCPUs (AMD EPYC).", "Together these used 2.3 vCPU-hours."]}}